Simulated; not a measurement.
{"title": "Dissociative adsorption, on bare Ru(0001): O₂ dissociates at its O–O bond", "sort": "dissociative adsorption", "process": "Steps of this sort occur in chemical vapour and atomic layer deposition. These molecules and this surface are one of many combinations that were calculated for comparison, and need not be a working process.", "equation": "O₂ → O* + O*", "notation": "A star marks what is bound to the surface.", "surface": "bare Ru(0001)", "molecules": ["O₂, oxygen"], "series": [{"series": "on several surfaces: O₂ dissociates at its O–O bond", "what_changes": "the surface", "here": "bare Ru(0001)"}], "method": {"slab": "The slab was cut from the bulk crystal, with 4 atomic layers. The lowest 2 are held at the bulk's places. The cell has r²SCAN+rVV10's own lattice constants. For this record DFT relaxed all but the 32 held atoms of the slab's 64 (Ru₆₄), in a periodic cell of 10.79 by 10.79 Å at 120° (1.01 nm²) that is 22.5 Å high.", "dft": "Plane-wave PAW DFT in our DFT code, with a cutoff of 540 eV (around which the plane waves fade out), a 3×3 mesh of k-points shifted from Γ by 0.5 and 0.5 of a step, Gaussian smearing of 0.2 eV and a dipole correction. Each gas is one molecule in a box, at the same cutoff. Structures were converged on r²SCAN+rVV10's own forces, to 0.03 eV/Å unless a doubt says otherwise, by our optimiser, in which a learned potential only chooses the next point. Each energy is then a single point with a search for lower electronic states, magnetic ones included. The values in rev-vdW-DF2 and RPBE are such single points on r²SCAN+rVV10's structures, and not those methods' own minima or saddles. RPBE has no dispersion term, so can put a state that dispersion binds, as it does a large adsorbed molecule, far too high.", "search": "Paths were searched with the potential PET-MAD (PET-MAD-S 1.6, learned from r²SCAN without spin), with D3(BJ) added. From 3 choices of reacting atoms it relaxed 224 poses with the bonds half made, tried to climb from 35 of them to saddles, and drove the bonds from 20 other starts, and found 26 paths, repeats included. The choices were of these sorts: over one Ru atom; with the molecule's O brought to a Ru atom bonded to nine Ru, and its O to a Ru atom bonded to nine Ru. A second learned potential made 159 further searches for saddles and relaxed 200 poses of the adsorbed gas. 8 of the lowest paths were then tried in DFT. The record gives one that runs downhill from the gas if there is one, and otherwise the lowest, preferring those without side reactions. A lower path, or another reaction altogether, may exist. Any barrier between the gas and the path's start wasn't searched for in DFT.", "zero_point_terms": "They are harmonic, from the vibrations of 3 atoms at and around the reacting bonds, with all the others held. Each is for r²SCAN+rVV10's own states, and needn't suit a method whose value is between others.", "warnings": "The optimiser's points go through the program's interface for dynamics, which can warn of a trajectory's energy whenever the search jumps to an unrelated structure. A real change of electronic state at a given structure shows against its single point, and is then listed as a doubt."}, "known_errors": ["This sort of step missed our check against measurements. Against 10 barriers from the gas to the dissociation of H₂, CH₄ and NH₃ on elemental metals, derived from experiments, r²SCAN+rVV10 was off by 0.34 eV on average (55% of their mean size), and too low in 9. Of 24 differences over 0.3 eV between those cases, r²SCAN+rVV10 had the right sign in 24, and was off by 0.26 eV (35%) on average. Most of the references are for a rigid face, where ours relaxes. That of H₂ on Ru is on the way in from the gas, where ours is a later saddle. No precursor was checked.", "In 97 random steps of this kind, searched with one potential, a second search with twice the tries found a path more than 0.1 eV lower, or one with no barrier, in 16, where barriers averaged 0.9 eV. Three slower ones hadn't ended, and neither search can find a mechanism that wasn't among its routes.", "On our structures, mostly of non-metals, VASP's single points repeated 133 of r²SCAN+rVV10's barriers to 0.008 eV on average (1% of their mean size), and 159 reaction energies to 0.012 eV (1%). A finer k-mesh moved such values by under 0.01 eV on average (under 1%), and by 0.17 eV at most.", "Energies are electronic ones, extrapolated to no smearing, with no zero-point, thermal or entropy terms and no spin–orbit coupling. They hold for this slab and coverage, and the slab's size wasn't varied for this case."], "reacting_bonds": {"site_and_mechanism": "over one Ru atom (as the search began, since a pair that it drew together doesn't meet on the path)", "bonds_to_break": ["O65–O66"], "pairs_that_the_search_drew_together": ["O65–Ru55", "O66–Ru55"]}, "outcome": "No barrier was found along this path. DFT followed it downhill to the reacted state. It starts 2.28 eV below the reactants apart, with the gas's nearest atom 1.9 Å from one of the surface's. That took a rough scan of the bonds' lengths out of a shallow minimum, which rose by no more than 0.01 eV.", "values": [{"quantity": "barrier from the path's start to its end", "definition": "No saddle was found, in r²SCAN+rVV10. The other methods didn't test that.", "eV": {"r²SCAN+rVV10": 0.0}}, {"quantity": "adsorption energy", "definition": "The energy of the path's start less that of the reactants apart. It's negative where the gas binds, before it reacts. Only places near the reacting sites were searched.", "eV": {"r²SCAN+rVV10": -2.28, "rev-vdW-DF2": -2.32, "RPBE": -1.51}, "agreement": "The slab's 2 methods with dispersion agree on the sign, and span 0.04 eV, or 2% of r²SCAN+rVV10's value. RPBE, without dispersion, has the same sign as r²SCAN+rVV10.", "zero_point_term_to_add_eV": {"r²SCAN+rVV10": 0.03}}, {"quantity": "reaction energy", "definition": "The energy of the path's end less that of the reactants apart. It's negative where the step releases energy. The product is the minimum in which this path ends, and may not be the lowest.", "eV": {"r²SCAN+rVV10": -5.27, "rev-vdW-DF2": -5.2, "RPBE": -4.3}, "agreement": "The slab's 2 methods with dispersion agree on the sign, and span 0.07 eV, or 1% of r²SCAN+rVV10's value. RPBE, without dispersion, has the same sign as r²SCAN+rVV10.", "zero_point_term_to_add_eV": {"r²SCAN+rVV10": 0.04}}, {"quantity": "reaction energy to the lowest product found", "definition": "The same equation's energy, to the lowest product of a separate search over sites and conformers, which a learned potential proposed and DFT relaxed. No path to that product was calculated. This case's series take this value. Its route or site, before it relaxed: with the molecule's O brought to a Ru atom bonded to nine Ru, and its O to a Ru atom bonded to nine Ru. In it O65 is bonded to Ru54, Ru55 and Ru50; O66 is bonded to Ru62, Ru51 and Ru50.", "eV": {"r²SCAN+rVV10": -6.04, "rev-vdW-DF2": -5.8, "RPBE": -4.78}, "agreement": "The slab's 2 methods with dispersion agree on the sign, and span 0.24 eV, or 4% of r²SCAN+rVV10's value. RPBE, without dispersion, has the same sign as r²SCAN+rVV10."}], "states": {"about": "All of these are r²SCAN+rVV10's, unless a key names another method. An atom's number is its place in the cell, and a bonded neighbour is any atom within about 1.3 times the sum of the covalent radii, which at a saddle can be a mere contact. Energies count from the surface before the step, with any arriving gas far away. Stiff vibrations are the harmonic ones above 1300 cm⁻¹, of the atoms around the reacting bonds alone. Atoms' moments are Hirshfeld's. Where a molecule has no bound empty level, its LUMO is a state of its box. A d band's centre is taken from 10 eV below the Fermi level to 5 eV above. The dipole is the whole cell's, and is positive where its positive end is on top.", "in_order": [{"state": "the surface before the step", "is": "a minimum", "bonded_neighbours_Å": {"Ru55": "9 Ru at 2.57 to 2.70"}, "bader_charges_e": {"Ru55": -0.06}, "work_function_eV": 5.15, "d_band_centres_from_the_fermi_level_eV": {"Ru55": -1.65}, "dipole_e_Å": 0.02}, {"state": "the arriving gas", "is": "a molecule of O₂", "lengths_Å": {"O65–O66": 1.21}, "stiff_vibrations_per_cm": [1627], "bonded_neighbours_Å": {"O65": "O66 1.21", "O66": "O65 1.21"}, "bader_charges_e": {"O65": 0.0, "O66": 0.0}, "moments_muB": {"molecule": 2.0, "O65": 1.0, "O66": 1.0}, "homo_lumo_gap_eV": {"r²SCAN+rVV10": 3.44}}, {"state": "the path's start", "is": "a minimum", "energy_eV": -2.28, "lengths_Å": {"O65–O66": 1.47, "O65–Ru55": 2.09, "O66–Ru55": 2.83}, "bonded_neighbours_Å": {"Ru55": "O65 2.09, 9 Ru at 2.59 to 2.76", "O65": "O66 1.47, Ru60 2.09, Ru55 2.09", "O66": "O65 1.47, Ru59 1.94"}, "bader_charges_e": {"Ru55": 0.18, "O65": -0.5, "O66": -0.44, "sum over the atoms from the gas": -0.94}, "work_function_eV": 5.39, "dipole_e_Å": -0.12, "other_bonds_since_the_reactants": "Ru59–O66 and Ru60–O65 formed"}, {"state": "the path's end", "is": "a minimum", "energy_eV": -5.27, "lengths_Å": {"O65–O66": 2.87, "O65–Ru55": 2.0, "O66–Ru55": 3.47}, "bonded_neighbours_Å": {"Ru55": "O65 2.00, 9 Ru at 2.61 to 2.81", "O65": "Ru56 2.00, Ru55 2.00, Ru60 2.05", "O66": "Ru64 2.00, Ru59 2.00, Ru60 2.05"}, "bader_charges_e": {"Ru55": 0.23, "O65": -0.87, "O66": -0.87, "sum over the atoms from the gas": -1.74}, "work_function_eV": 5.43, "dipole_e_Å": -0.14, "other_bonds_since_the_reactants": "Ru56–O65, Ru59–O66, Ru60–O65, Ru60–O66 and Ru64–O66 formed"}]}, "structures": {"about": "Positions in Å of the reacting groups and the atoms that hold them, with the vacuum along +z. The slab is periodic in its plane, so two bonded atoms may be printed a cell apart. The minima and saddles are r²SCAN+rVV10's.", "the path's start": "Ru55 1.33 5.48 12.36; Ru56 -0.04 7.81 12.29; Ru59 4.07 5.44 12.36; Ru60 2.66 7.80 12.35; Ru64 5.42 7.80 12.29; O65 2.19 6.52 13.94; O66 3.46 5.82 14.17", "the path's end": "Ru55 1.29 5.45 12.39; Ru56 0.04 7.79 12.35; Ru59 4.10 5.45 12.39; Ru60 2.68 7.79 12.49; Ru64 5.36 7.79 12.36; O65 1.26 6.96 13.71; O66 4.13 6.97 13.70"}, "run_times": ["search for the step's paths with the learned potential PET-MAD and D3(BJ) (66 atoms): 756 s on 16 vCPUs (Intel Xeon).", "first guesses at the step's saddles with the learned potential PET-MAD and D3(BJ) (66 atoms): 193 s on 16 vCPUs (AMD EPYC).", "searches for saddles and their ends with a learned potential, and not DFT, 3 runs (66 atoms): 16 to 150 s each on one shared H100.", "turning groups about their bonds, with no energies: 1 s on 4 vCPUs (AMD EPYC).", "relaxations with a learned potential, and not DFT, 2 runs (66 atoms): 15 to 22 s each on one shared H100.", "checks of the proposed structures with the learned potential PET-MAD and D3(BJ), 2 runs (66 atoms): 18 to 39 s each on 8 vCPUs (AMD EPYC).", "r²SCAN+rVV10 relaxation in our DFT code, with the learned potential PET-MAD choosing the steps, 7 runs (64 to 66 atoms): 93 to 2,079 s each on 16 vCPUs (AMD EPYC, Intel Xeon, Intel Xeon Platinum 8488C).", "r²SCAN+rVV10 single point in our DFT code, with a search for lower electronic states, 9 runs (64 to 66 atoms): 446 to 2,579 s each on 16 vCPUs (AMD EPYC, Intel Xeon).", "r²SCAN+rVV10 relaxation of a molecule in our DFT code, with the learned potential PET-MAD choosing the steps (2 atoms): 52 s on 8 vCPUs (AMD EPYC).", "r²SCAN+rVV10 single point of a molecule in our DFT code, with a search for lower electronic states (2 atoms): 26 s on 8 vCPUs (AMD EPYC).", "r²SCAN+rVV10 search for saddles and their ends in our DFT code, with the learned potential PET-MAD choosing the steps (66 atoms): 9,335 s on 16 vCPUs (AMD EPYC).", "search for the lowest product with the learned potential PET-MAD and D3(BJ) (66 atoms): 118 s on 16 vCPUs (Intel Xeon).", "rev-vdW-DF2 single point in our DFT code, with a search for lower electronic states, 2 runs (64 to 66 atoms): 214 to 908 s each on 16 vCPUs (AMD EPYC, Intel Xeon).", "RPBE single point in our DFT code, with a search for lower electronic states, 2 runs (64 to 66 atoms): 291 to 586 s each on 16 vCPUs (AMD EPYC, Intel Xeon).", "rev-vdW-DF2 single point of a molecule in our DFT code, with a search for lower electronic states (2 atoms): 38 s on 8 vCPUs (AMD EPYC).", "RPBE single point of a molecule in our DFT code, with a search for lower electronic states (2 atoms): 21 s on 8 vCPUs (AMD EPYC).", "rev-vdW-DF2 single points on 2 structures in our DFT code, with a search for lower electronic states (66 atoms): 520 s on 16 vCPUs (AMD EPYC).", "RPBE single points on 2 structures in our DFT code, with a search for lower electronic states (66 atoms): 1,092 s on 16 vCPUs (Intel Xeon).", "r²SCAN+rVV10 force constants by finite differences in our DFT code, 3 runs (64 to 66 atoms): 176 to 773 s each on 16 vCPUs (AMD EPYC, Intel Xeon).", "r²SCAN+rVV10 force constants by finite differences in our DFT code (2 atoms): 197 s on 8 vCPUs (Intel Xeon)."]}